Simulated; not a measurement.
{"film": "Mo5Si3", "face": "Mo₅Si₃(110)", "precursor": "MoF5", "co_reactants": ["SiHCl3", "H2"], "about": "A calculated cycle of thermal atomic layer deposition (ALD), in growth on one face of the film itself, so it says nothing of nucleation on another material. Its values are calculated, and use a measurement only where they say so. The precursor and the process may never have been tried, and volatility wasn't calculated. * marks an adsorbed species, (g) a gas and (s) a solid. Formulas show which atoms are joined, and no multiple bonds.", "caveat": "In rev-vdW-DF2's tests of this slab with Cl, CO and an adatom, a finer k-mesh than the energies' moved an energy of adsorption by up to 0.01 eV (0.7%), a wider cell (where the site was the same) by 0.010 eV (0.5%), and more held layers by 0.11 eV (5.8%), where the percentages are of those energies' mean size.", "series": ["Thermal ALD on Mo₅Si₃(110) with SiHCl3 and then H2, in which the metal's precursor changes", "Thermal ALD on Mo₅Si₃(110) from MoF5, in which the co-reactant changes", "Thermal ALD from MoF5 and SiHCl3 and then H2, in which the film or its face changes"], "conditions": "MoF5 at 10 Pa for 2 s, then SiHCl3 at 100 Pa for 10 s, then H2 at 100 Pa for 10 s, each followed by 5 s in vacuum. Single MoF5 units are in equilibrium with larger molecules, which are taken to land as such units with no barrier.", "method": {"slab": "The slab was cut from the crystal at rev-vdW-DF2's lattice (a = 9.661, c = 4.905 Å), and is 6.8 Å thick, with its lowest 39% of atoms held and Si outermost. In rev-vdW-DF2 it had the lowest surface energy of 18 endings of 3 low-index faces that aren't polar, each in its smallest cell, at chemical potentials midway between those of the film's equilibria with its two neighbouring solids.", "dft": "Plane-wave PAW DFT in our DFT code. Each adsorbed fragment and each step was calculated alone on a slab about 11 to 14 Å wide. Learned potentials proposed poses and paths, and rev-vdW-DF2 gave the structures and the adsorbates' harmonic vibrations. r²SCAN+rVV10, optB88-vdW and RPBE are single points on those. optB88-vdW is close kin to rev-vdW-DF2, so their agreement shows little. RPBE has no dispersion, and can leave a molecule unbound on those structures, which acts as a false barrier to its landing, so its kinetics means little for bulky precursors.", "network": "The steps were listed by rule: the loss of each ligand, the scissions of small fragments, chosen transfers of H and of ligands, and the ways to volatile products. A step outside that list may be faster. A metal complex or silane that any of our cycles doses is taken only in the pose in which it lands, even where a step makes it on the face. Some have a form that is lower by 0.2 to about 2 eV, so such a step can be far too slow.", "rates": "Harmonic transition-state theory, on the adsorbates' own modes less a saddle's lowest, with those under 50 cm⁻¹ raised to that, and ideal gases with their full entropy. There's no tunnelling, and equivalent paths count once. Diffusion and a molecule's landing in its adsorbed state are assumed to have no barrier. An atom joins or leaves a solid, with no barrier, as a bare adatom. On a flat face a lone one usually lies well above the solid, so the last ligand may leave more easily at a real step or island. A metal atom can also do so with one of the face's O, as at a kink, and in a further run with one halogen. Either can give etching, which may or may not be real. Where DFT's layers of a compound film's own elements, or of Al or Zn, gather into islands, atoms also pass straight between those and the solids, which can speed etching as well as growth, though a step's values are a lone adatom's. Other atoms first have to leave theirs.", "simulation": "Our own mean-field rate equations, with 15 sites a nm² and nothing fitted to measurements, ran from the clean face for up to 100 cycles. Residues can go on building up for thousands, so even a growth that isn't marked as still changing may later fall, or stop. By-products never return, one with a metal, Si or B but no C or H leaves no faster than its vapour pressure in that functional allows (where it isn't also a reactant, and the calculated solids and 100 Pa of O2 can make it up; RPBE's is often many powers of ten above the others', and can give false etching), and the face keeps its structure. In a cycle, residues stay on top and block the face, and a solid that their chemical potentials favour is only noted. The precursor was also run by itself, on the steps that all its cycles on this face share, and once more with its metal's carbides, nitrides, oxides and phosphides free to grow and one atomic layer of the film within reach. Any carbon of its own can also become graphite, with no barrier, in a third such run, and in no other. In those three its own O, and its N except on a nitride, are crowded as its other fragments are. No other solid has a surface of its own, so the model can miss the growth of an oxide that ends a real window. The cycles ended sooner only where they repeated exactly, or were very slow to integrate. Any others are marked as still changing if their deposit varied by over 5% plus 0.005 atoms a nm² in the last 30, unless they swing. A swing's mean can depend on the time steps. The metal and each calculated compound of the film's two elements can grow, with no barrier to nucleation or to mixing, though a bare metal atom reaches a compound only through its pure solid, and one atomic layer of the earlier film can react in each cycle, or in the whole of a reactant's run by itself. Many windows rest on that depth. Si or B that nothing takes up stays adsorbed, so its dose limits itself by assumption. Bare foreign adatoms that are under 1e-20 a site name no solid, unless the face also holds islands of them, or bare carbon chains.", "crowding": "A fragment's binding weakens as in DFT's layers of it, or of one with the same two or more atoms other than H, and steeply beyond the densest, which a small cell can make too sharp for a large ligand. Any other, and NH3, is raised by the layer's spreading pressure times its van der Waals footprint, and if it's volatile by at most its binding. Any attraction in DFT's layers is left out, unless single atoms gather into islands. A gas with a calculated vapour pressure counts as volatile above 1e-4 Pa, a sharp switch that can itself start or stop the growth. Only this cycle's own layers lend their curves, so another cycle on this face may crowd the same fragment differently. A molecule that may lie on top of the layer takes almost no room, so one that evaporates slowly can pile up past a layer. A metal complex's saddle is raised as its reactants are, and any other by the mean of its two sides. There are no hydrogen bonds between unlike species, so NH3 and H2O are hindered too much. In 5678 of our rev-vdW-DF2 calculations of a fragment or a saddle in a layer of another, made after this rule was chosen, the mean rise was 0.52 eV, and 0.80 eV by this rule, whose mean error was 0.50 eV (77% of the rises' mean size). 40% of those layers were of O, CO, Cl or F, and 75% on pure metals. A full layer can jam, since a step's products need their whole size in it, which can give a false lack of growth. Growth can be very sensitive to those sizes: making one residue 7% smaller cut one cycle's a hundredfold, and giving fragments that differ only in H their own sizes, in place of one, moved some onsets by over 200 K, in several functionals alike. The model also assumes that H crowds only H, that bare metal atoms crowd only each other, that a co-reactant's own O, N, halogen, Si, B, Al or Zn species crowd only each other (but for O beside a halide or oxide precursor), and that all the rest crowd each other. In DFT's layers those groups do crowd each other. The assumption stands in for a real layer's defects and for reactions on top of it, so the groups' amounts can add up to more than a real face holds. One further run has a single group."}, "checks_against_measurements": ["This model missed our pass mark against published processes (70% of each outcome right, and temperatures within 50 K, better than guessing their median and 75% in order). So did an earlier version, whose cases guided its changes. It ran at its own doses, on flat faces, and is fitted to no case, but wasn't built blind to any. Growth counted, self-limited or not, at any temperature that the paper tried, unless one foreign solid stayed favoured. The figures are rev-vdW-DF2's. Its new cases are too few for a pass. Of 6 processes that grew the metal, it grew it in 3, but all of those are just old cases with one more dose. In 6 that grew an oxide or a nitride, it grew no metal, but nothing else either. For 7 precursors, its temperatures of decomposition were a mean 219 K from the published ones (42% of the absolute temperature; +162 K with its sign), or 120 K (23%; +40 K) if their carbon can become graphite, against 85 K for guessing their median. Many of the published ones are only upper bounds, and one is disputed. On the old cases, which are no test of the changes, it grew the metal in 19 of the 24 that did (RPBE in 4, and rev-vdW-DF2 in 2 if every adsorbate crowds every other), and wrongly in 3 of the 11 that didn't. It was off by 78 K (16%; +58 K) in 18 lowest reported temperatures of growth, against 47 K for guessing, and by 267 K (50%; +255 K) in 8 of decomposition, or 126 K (24%; +37 K) with graphite, against 86 K. Temperatures outside 50 to 650 °C count as those ends, and without graphite 9 of the 15 precursors didn't decompose below 650 °C. Most of the processes that grew the metal burn the ligands of Ru, Rh or Ir, and none confirms the model's growth from a chloride, or of a silicide or an aluminide.", "The model also missed our pass mark on published processes for Co, Cu, Ni, Pt, W and four nitrides, with no silicide or aluminide among them. They were listed beforehand, but the model was then changed after runs on closely related cycles, and a few weren't calculated. In rev-vdW-DF2 it grew the metal in 13 of 15 that did (7 if every adsorbate crowds every other, and 4 in RPBE), though two of those were only a Cu precursor's own decomposition. The count stayed at 13 until more of nitrogen's steps were added, which made it 14, but that came after these results had been seen, so the gain is no test. It grew the metal in just 2 of 12 more that had been set aside as poorer tests. It grew a conducting nitride in 2 of 10 that did, and only from 450 °C. Of 28 that gave an oxide, another nitride or nothing, it wrongly grew the conductor in 11 (4 with that crowding), and nothing in 14. With O₂ or O₃ as the only co-reactant, all 12 processes of Co, Cu, Ni and W really gave oxides, but it gave the metal in 7. It was off by a mean 122 K (23% of the absolute temperature; +89 K with its sign) in 11 lowest reported temperatures of growth, most of all on the nitrides, against 79 K for guessing their median. In 11 temperatures of decomposition, many only bounds and none on Cu or Ni, it was off by 264 K (51%; +264 K), or 135 K (26%; +84 K) with graphite, against 66 K. Those figures count as 650 °C the 2 that didn't grow below that, and the 7 that didn't decompose (1 with graphite).", "Against the tabulated enthalpies of 26 whole reactions of 12 precursors (halides, carbonyls and RuO₄), for each molecule of precursor, the mean absolute error was 1.57 eV (47% of the mean size) in rev-vdW-DF2, 1.59 (47%) in r²SCAN+rVV10, 1.94 (57%) in optB88-vdW and 1.76 (52%) in RPBE. Every one was too far uphill in every method, so the methods' spread doesn't show this error. VASP repeated three of them in all but RPBE, and was a further 0.05 to 0.36 eV uphill (2% to 13% of the error). In rev-vdW-DF2, 93 differences between them of over 0.3 eV (5.1 on average) were 15% off, and 95% had the right sign. So rev-vdW-DF2 missed our pass mark (0.5 eV and 15%). For 3 that burn two precursors' ligands, the mean absolute error was 5.53 eV (8.9% of the mean size) in rev-vdW-DF2, 4.46 (7.1%) in r²SCAN+rVV10, 5.67 (9.1%) in optB88-vdW and 4.88 (7.8%) in RPBE. So rev-vdW-DF2 missed our pass mark (the same).", "Against 15 barriers of small molecules on Ru, Rh, Ir and NiAl, derived from measurements (three are those of functionals that match molecular beams, one of them RPBE), the mean absolute error was 0.41 eV (46% of the mean size) in rev-vdW-DF2, 0.50 (55%) in r²SCAN+rVV10, 0.35 (39%) in optB88-vdW and 0.16 (18%) in RPBE. On average rev-vdW-DF2 put the 7 from the gas 0.56 eV (77%) too low, the 5 splittings on the surface 0.29 eV (31%) too low and the 3 recombinations 0.28 eV (22%) too high. In rev-vdW-DF2, 29 differences between them of over 0.2 eV (0.87 on average) were 58% off, and 86% had the right sign. So rev-vdW-DF2 missed our pass mark (0.2 eV and 25%, with differences under 50% off and 85% right in sign). RPBE met it. Trends between faces are barely tested. No measured case had a halogen, a precursor or a large ligand, or was on Mo or a silicide.", "Against 9 binding energies of H, O and small molecules on Ru, Rh and Ir, derived from measurements, the mean absolute error was 0.33 eV (29% of the mean size) in rev-vdW-DF2, 0.49 (43%) in r²SCAN+rVV10, 0.33 (29%) in optB88-vdW and 0.29 (25%) in RPBE. In rev-vdW-DF2, all of them were too strong. RPBE's error is mostly that of NH₃ and two alkanes, which it binds too weakly or not at all. In rev-vdW-DF2, 7 differences between them of over 0.2 eV (0.61 on average) were 25% off, and 100% had the right sign. So rev-vdW-DF2 missed our pass mark (0.2 eV and 25%, with differences under 50% off and 85% right in sign). Trends between faces are barely tested. No measured case had a halogen, a precursor or a large ligand, or was on Mo or a compound."], "this_network": {"fragments": 50, "steps": {"with a saddle": 67, "with no saddle on their lowest proposed path": 1, "with an estimated top": 1, "dropped, since a fragment of theirs falls apart by itself": 2}, "layers": 9}, "how_steps_are_given": "Each functional's list is the reaction energy and the barrier (electronic, in eV), and log10 of the rate constant per second at 200, 300 and 400 °C. All are for the bare face, and count from reactants that lie apart, so crowding changes them. A rate is the constant times each reactant's coverage, and a landing's is for one site at its dose's pressure. The bonds and the prefactor are rev-vdW-DF2's, and the prefactor goes with the electronic barrier at 300 °C. The lists of fastest steps rank only scissions, chosen transfers and desorption, and not additions or most other reverse steps, which may be faster.", "cycle": {"simulation": "rev-vdW-DF2's at 400 °C", "outcome": "self-limited growth, off the film's composition", "its last cycle's balance for each Mo atom, to two figures, without traces but with side reactions, which an endless supply of gas can make huge": "86 MoF5(g) + 7.1 SiHCl3(g) + 26 H2(g) → Mo(s) + 12 MoF6(g) + 73 MoF4(g) + 7 SiF4(g) + 21 HCl(g) + 39 HF(g)", "route": "One closed route along that cycle's net flows, for one unit of Mo. Others run beside it, so its net reaction needn't be the balance. On balance this route takes up no SiHCl3.", "net": {"reaction": "MoF5(g) + 5/2 H2(g) → Mo(s) + 5 HF(g)", "electronic energy, and free energy at 200, 300 and 400 °C with each gas at 1 bar, in eV": {"rev-vdW-DF2": [0.62, -0.01, -0.21, -0.41], "r²SCAN+rVV10": [0.85, 0.22, 0.02, -0.18], "optB88-vdW": [1.03, 0.4, 0.2, 0.0], "RPBE": [0.67, 0.04, -0.16, -0.36]}, "agreement": "The functionals disagree on the sign at 300 °C, where they differ by up to 0.41 eV, or 278% of its mean size.", "by_other_methods": {"about": "Enthalpy at 298 K, partly from measurement. The gases and the solid's free atoms are in each method, in Gaussians, with rev-vdW-DF2's vibrations. The atoms condense by their elements' measured enthalpies of sublimation (CRC Handbook, 2000), and a compound forms from its elements in rev-vdW-DF2. It has no spin–orbit coupling, whose lowering of a heavy atom would put deposition further downhill. No rate or simulation uses it. Against the tabulated enthalpies of 12 reductions of gaseous halides and oxides by H₂, the mean absolute error was 0.46 eV (20% of the mean size) in ωB97M-V, 0.55 (23%) in ωB97M(2) and 0.35 (15%) in CCSD(T). So ωB97M-V missed our pass mark (0.5 eV and 15%). On the 26 reactions by which the slabs' methods were checked, the mean absolute error was 0.72 eV (21% of the mean size) in ωB97M-V, 0.85 (25%) in ωB97M(2) and 0.32 (9.4%) in CCSD(T). On the 3 that burn ligands, the mean absolute error was 1.68 eV (2.7% of the mean size) in ωB97M-V, 1.68 (2.7%) in ωB97M(2) and 0.32 (2.1%) in CCSD(T) (on the 1 that gave a value). No scored case had Rh or Ir.", "enthalpy_at_25_°C_eV": {"CCSD(T)": -1.1, "ωB97M-V": -0.63, "ωB97M(2)": -0.44}}}, "doses": [{"dose": "MoF5", "sum": "MoF5(g) → Mo(s) + 5 F*", "steps": [{"step": "MoF5(g) → MoF5*", "rev-vdW-DF2": [-2.6, 0.0, 3.8, 3.7, 3.7], "r²SCAN+rVV10": [-2.86, 0.0, 3.6, 3.7, 3.7], "optB88-vdW": [-2.7, 0.0, 3.8, 3.7, 3.7], "RPBE": [-1.17, 0.0, 3.8, 3.7, 3.7]}, {"step": "MoF5* → MoF4* + F*", "rev-vdW-DF2": [-0.16, 0.04, 12.3, 12.4, 12.4], "r²SCAN+rVV10": [-0.06, 0.06, 12.1, 12.2, 12.3], "optB88-vdW": [-0.16, 0.04, 12.3, 12.4, 12.4], "RPBE": [-0.35, 0.0, 12.8, 12.8, 12.8], "bonds_at_the_saddle": "Mo–F 2.65 Å", "log10_prefactor": 12.7}, {"step": "MoF4* → MoF3* + F*", "note": "In DFT further bonds parted beyond its top.", "rev-vdW-DF2": [-0.81, 0.2, 10.4, 10.7, 11.0], "r²SCAN+rVV10": [-0.93, 0.06, 11.9, 12.0, 12.0], "optB88-vdW": [-0.73, 0.26, 9.8, 10.2, 10.6], "RPBE": [-0.84, 0.2, 10.4, 10.7, 11.0], "bonds_at_the_saddle": "Mo–F 2.32 Å", "log10_prefactor": 12.5}, {"step": "MoF3* → MoF2* + F*", "rev-vdW-DF2": [-0.34, 0.21, 10.9, 11.3, 11.6], "r²SCAN+rVV10": [-0.32, 0.19, 11.1, 11.4, 11.7], "optB88-vdW": [-0.32, 0.19, 11.1, 11.4, 11.7], "RPBE": [-0.53, 0.17, 11.3, 11.6, 11.8], "bonds_at_the_saddle": "Mo–F 2.38 Å", "log10_prefactor": 13.1}, {"step": "MoF2* → MoF* + F*", "note": "Its lowest proposed path had no saddle. Any further barrier is the height of a pose on that path over the lowest one.", "rev-vdW-DF2": [-0.46, 0.04, 12.3, 12.4, 12.4], "r²SCAN+rVV10": [-0.46, 0.03, 12.3, 12.4, 12.4], "optB88-vdW": [-0.43, 0.05, 12.2, 12.3, 12.3], "RPBE": [-0.61, 0.03, 12.4, 12.4, 12.5], "log10_prefactor": 12.7}, {"step": "MoF* → Mo* + F*", "rev-vdW-DF2": [0.84, 1.42, -2.7, -0.1, 1.8], "r²SCAN+rVV10": [0.84, 1.46, -3.2, -0.4, 1.5], "optB88-vdW": [0.85, 1.41, -2.6, 0.0, 1.8], "RPBE": [0.9, 1.64, -5.0, -2.0, 0.1], "bonds_at_the_saddle": "Mo–F 4.12 Å", "log10_prefactor": 12.4}, {"step": "Mo* → Mo(s)", "reaction_energy_eV": {"rev-vdW-DF2": -1.62, "r²SCAN+rVV10": -1.6, "optB88-vdW": -1.6, "RPBE": -1.41}}]}, {"dose": "H2", "sum": "5/2 H2(g) + 5 F* → 5 HF(g)", "steps": [{"step": "H2(g) → H2*", "times": "5/2", "rev-vdW-DF2": [-0.06, 0.0, 5.8, 5.7, 5.7], "r²SCAN+rVV10": [-0.05, 0.0, 5.8, 5.7, 5.7], "optB88-vdW": [-0.07, 0.0, 5.8, 5.7, 5.7], "RPBE": [0.01, 0.01, 5.8, 5.7, 5.7]}, {"step": "H2* → 2 H*", "times": "5/2", "note": "Its top is the highest of several saddles.", "rev-vdW-DF2": [-1.01, 0.17, 9.3, 9.6, 9.8], "r²SCAN+rVV10": [-1.17, 0.12, 9.8, 10.1, 10.2], "optB88-vdW": [-0.96, 0.18, 9.2, 9.5, 9.8], "RPBE": [-0.86, 0.25, 8.5, 8.9, 9.2], "bonds_at_the_saddle": "H–H 0.76 Å", "log10_prefactor": 11.1}, {"step": "F* + H* → HF*", "times": "5", "rev-vdW-DF2": [1.48, 1.8, -5.0, -1.8, 0.5], "r²SCAN+rVV10": [1.64, 1.97, -6.8, -3.3, -0.8], "optB88-vdW": [1.52, 1.85, -5.5, -2.2, 0.1], "RPBE": [1.3, 1.86, -5.7, -2.3, 0.1], "bonds_at_the_saddle": "F–H 1.25 Å", "log10_prefactor": 14.1}, {"step": "HF* → HF(g)", "times": "5", "rev-vdW-DF2": [0.21, 0.21, 11.8, 12.1, 12.2], "r²SCAN+rVV10": [0.22, 0.22, 11.7, 12.0, 12.2], "optB88-vdW": [0.23, 0.23, 11.6, 11.9, 12.1], "RPBE": [0.06, 0.06, 13.0, 13.1, 13.1], "log10_prefactor": 13.9}]}]}, "competing_reactions": {"fastest_steps_of_each_reactant_and_ligand": {"MoF5*": [{"step": "MoF5* → MoF4* + F*", "values": "as above"}, {"step": "MoF5* + Si* → MoF4* + SiF*", "rev-vdW-DF2": [-0.66, 0.2, 2.6, 4.2], "r²SCAN+rVV10": [-0.56, 1.54, -2.7, 0.2, 2.2], "optB88-vdW": [-0.71, 1.2, 1.0, 3.2, 4.8], "RPBE": [-0.8, 1.17, 1.3, 3.4, 5.0], "bonds_at_the_saddle": "Mo–F 2.08 Å, F–Si 2.16 Å", "log10_prefactor": 13.8}, {"step": "MoF5* + SiCl3* → MoF4* + SiCl3F*", "note": "In DFT further bonds parted beyond its top.", "rev-vdW-DF2": [0.53, 1.53, -3.1, -0.3, 1.7], "r²SCAN+rVV10": [0.54, 1.63, -4.1, -1.1, 1.0], "optB88-vdW": [0.46, 1.56, -3.3, -0.5, 1.6], "RPBE": [-0.17, 1.77, -5.6, -2.4, -0.1], "bonds_at_the_saddle": "Mo–F 2.38 Å, F–Si 2.40 Å", "log10_prefactor": 13.2}, {"step": "MoF5* → MoF5(g)", "rev-vdW-DF2": [2.6, 2.6, -7.8, -3.1, 0.1], "r²SCAN+rVV10": [2.86, 2.86, -10.6, -5.4, -1.9], "optB88-vdW": [2.7, 2.7, -8.9, -4.0, -0.7], "RPBE": [1.17, 1.17, 7.4, 9.4, 10.8], "log10_prefactor": 19.7}], "SiHCl3*": [{"step": "SiHCl3* → SiHCl3(g)", "rev-vdW-DF2": [0.38, 0.38, 12.2, 12.8, 13.1], "r²SCAN+rVV10": [0.41, 0.41, 12.0, 12.6, 12.9], "optB88-vdW": [0.47, 0.47, 11.3, 12.0, 12.5], "RPBE": [-0.36, 0.0, 13.0, 13.1, 13.1], "log10_prefactor": 16.1}, {"step": "SiHCl3* → SiCl3* + H*", "rev-vdW-DF2": [-1.29, 0.08, 11.5, 11.7, 11.7], "r²SCAN+rVV10": [-1.29, 0.06, 11.7, 11.8, 11.8], "optB88-vdW": [-1.19, 0.11, 11.2, 11.4, 11.5], "RPBE": [-0.89, 0.22, 10.0, 10.4, 10.6], "bonds_at_the_saddle": "Si–H 1.55 Å", "log10_prefactor": 12.3}, {"step": "SiHCl3* → SiHCl2* + Cl*", "rev-vdW-DF2": [-2.0, 0.32, 8.6, 9.2, 9.6], "r²SCAN+rVV10": [-2.05, 0.39, 7.9, 8.6, 9.1], "optB88-vdW": [-1.91, 0.4, 7.8, 8.5, 9.0], "RPBE": [-1.6, 0.69, 4.7, 5.9, 6.8], "bonds_at_the_saddle": "Si–Cl 2.28 Å", "log10_prefactor": 12.0}], "H2*": [{"step": "H2* → H2(g)", "rev-vdW-DF2": [0.06, 0.06, 11.4, 11.4, 11.3], "r²SCAN+rVV10": [0.05, 0.05, 11.5, 11.4, 11.4], "optB88-vdW": [0.07, 0.07, 11.3, 11.2, 11.2], "RPBE": [-0.01, 0.0, 12.2, 12.0, 11.8], "log10_prefactor": 11.9}, {"step": "H2* → 2 H*", "values": "as above"}, {"step": "H2* + F* → HF* + H*", "note": "Its top is the highest of several saddles.", "rev-vdW-DF2": [0.47, 0.9, 0.8, 2.4, 3.6], "r²SCAN+rVV10": [0.47, 0.92, 0.6, 2.3, 3.5], "optB88-vdW": [0.55, 0.89, 0.9, 2.5, 3.7], "RPBE": [0.44, 1.08, -1.1, 0.9, 2.3], "bonds_at_the_saddle": "H–H 0.77 Å, H–F 1.89 Å", "log10_prefactor": 10.4}]}, "the_precursor_alone": {"about": "One dose and purge of the precursor on the clean face at 400 °C, in rev-vdW-DF2's simulation.", "gases_given_off_less_taken_up_per_nm2": {"MoF5(g)": -39, "MoF4(g)": 36, "SiF4(g)": 5.6, "MoF6(g)": 2.5}, "left_on_each_nm2": {"F*": 14}, "one_of_its_routes": "MoF5(g) → MoF4(g) + F*", "steps": [{"step": "MoF5(g) → MoF5*", "values": "as above"}, {"step": "MoF5* → MoF4* + F*", "values": "as above"}, {"step": "MoF4* → MoF4(g)", "rev-vdW-DF2": [2.6, 2.6, -7.7, -3.0, 0.2], "r²SCAN+rVV10": [2.52, 2.52, -6.9, -2.4, 0.7], "optB88-vdW": [2.64, 2.64, -8.1, -3.4, -0.1], "RPBE": [1.23, 1.23, 6.9, 9.0, 10.4], "log10_prefactor": 19.8}]}, "by_thermodynamics": {"about": "Each reactant's most favourable overall reaction by itself or with the film, whatever its rate, among the calculated solids and this network's gases, by rev-vdW-DF2's free energy at 300 °C.", "MoF5": {"reaction": "19/16 Mo5Si3(s) + MoF5(g) → 37/16 Mo3Si(s) + 5/4 SiF4(g)", "electronic energy, and free energy at 200, 300 and 400 °C with each gas at 1 bar, in eV": {"rev-vdW-DF2": [-4.81, -4.66, -4.64, -4.61], "r²SCAN+rVV10": [-5.09, -4.94, -4.91, -4.89], "optB88-vdW": [-4.86, -4.71, -4.69, -4.66], "RPBE": [-4.34, -4.19, -4.16, -4.13]}, "agreement": "The functionals agree on the sign at 300 °C, where they differ by up to 0.75 eV, or 16% of its mean size."}, "SiHCl3": {"reaction": "0.03571 Mo5Si3(s) + SiHCl3(g) → 0.1786 MoSi2(s) + 3/4 SiCl4(g) + 1/2 H2(g)", "electronic energy, and free energy at 200, 300 and 400 °C with each gas at 1 bar, in eV": {"rev-vdW-DF2": [-0.14, -0.2, -0.21, -0.22], "r²SCAN+rVV10": [-0.15, -0.21, -0.22, -0.23], "optB88-vdW": [-0.09, -0.15, -0.16, -0.17], "RPBE": [-0.06, -0.12, -0.13, -0.14]}, "agreement": "The functionals agree on the sign at 300 °C, where they differ by up to 0.09 eV, or 50% of its mean size."}, "H2": "none"}, "decomposition_in_the_gas": {"method": "Single points in Gaussian bases in our DFT code, on PBE0-D3(BJ) structures, for the single steps that a search with the learned potential OrbMol-v2 found likeliest. Saddles have transition-state theory's rates, and bonds that break without one a ceiling, from rejoining at every collision. The rates are for 10 Pa of the vapour in 100 Pa of N2, and are forward ones alone, so less is lost where the products rejoin. Surfaces, chains and routes of several steps aren't counted, and can be far faster. Against 5 measured rates of silanes' and aluminium alkyls' eliminations at high pressure, the rates were off by a mean factor of 18.1 in ωB97M-V, 19.8 in PBE0-D3(BJ) and 86.0 in r²SCAN-D4. As free-energy barriers, in ωB97M-V, 8 differences between them of over 0.2 eV (0.68 on average) were 29% off, and 100% had the right sign. So ωB97M-V missed our pass mark (tenfold, with differences under 50% off and 85% right in sign). No transition metal's rate was checked, nor the slowing at low pressure. These rates aren't in the simulation.", "MoF5": {"fastest_at_400_°C": "MoF5 → MoF4 + F", "log10 of a ceiling on the calculated channels' forward rate per second at 200, 300 and 400 °C": {"ωB97M-V": [-25.5, -18.1, -12.9], "PBE0-D3(BJ)": [-25.1, -17.8, -12.7], "r²SCAN-D4": [-29.7, -21.5, -15.8], "ωB97M(2)": [-26.7, -18.9, -13.6], "CCSD(T)": [-25.3, -17.9, -12.8]}, "notes_on_the_results": {"doubts": ["The splitting of Mo2F10 or Mo3F15 isn't counted as decomposition. In ωB97M-V, 0.483% of the formula units in 10 Pa are single MoF5 at 100 °C, and 100% at 400 °C. The total lacks their reactions with each other, and the oligomers' own channels."]}}, "SiHCl3": {"fastest_at_400_°C": "SiHCl3 → SiCl2 + HCl", "log10 of the calculated channels' forward rate per second at 200, 300 and 400 °C": {"ωB97M-V": [-18.0, -12.5, -8.6], "PBE0-D3(BJ)": [-16.2, -11.0, -7.4], "r²SCAN-D4": [-15.6, -10.5, -7.0], "ωB97M(2)": [-18.8, -13.1, -9.2], "CCSD(T)": [-18.4, -12.8, -8.9]}}, "H2": {"fastest_at_400_°C": "H2 → 2 H", "log10 of a ceiling on the calculated channels' forward rate per second at 200, 300 and 400 °C": {"ωB97M-V": [-39.8, -31.6, -25.8], "PBE0-D3(BJ)": [-38.0, -30.1, -24.5], "r²SCAN-D4": [-39.4, -31.3, -25.6], "ωB97M(2)": [-39.8, -31.6, -25.8], "CCSD(T)": [-40.2, -31.9, -26.1]}}}}, "simulated_growth": {"about": "Simulated every 25 °C. Growth is the metal's atoms a nm² in the last cycle, and counts from 0.15. It's unlimited, as in chemical vapour deposition, if it's over 30 or if a dose of the precursor by itself still deposits over a quarter as much after 200 to 1,900 s of it, on the shared steps, which lack any traps or routes that this cycle's add. That deposit may then still be changing, by tenfold or more. What one reactant deposits otherwise is named at about that share, and etching is a net loss of the metal. Such rates assume an endless supply of gas. Self-limited growth needn't be saturated, since the cycle may clear the residues that stop a reactant by itself. A window is where growth is self-limited, the metal's share of the deposit is within 9 at.% of the film's, the precursor doesn't go on depositing with its residues, and no foreign solid is named. One is named only if it's favoured at the end of every dose (in unlimited growth, of the precursor's), among the elements and the incomplete set of compounds, nearly all binary, that were calculated. The face also has to hold over one atom a nm² of each of its foreign elements, even if only in whole ligands, so a solid may be favoured within a window too. Of several, the one that gains most for each of its atoms is named, though another may be more stable. All four functionals put every checked deposition from a halide, a carbonyl or RuO4 too far uphill, by about half of its enthalpy's mean size, so a lack of growth, or etching, may be false even where they agree.", "doubt": "Any metal from the precursor by itself grows at this compound face's rates, though it would soon cover the face, so such growth may be false. MoF4 leaves as fast as its vapour pressure in the model allows at 100 to 150 °C in rev-vdW-DF2; 200 to 275 °C in r²SCAN+rVV10; 150 to 225 °C in optB88-vdW. That rate is an upper bound, and the pressure can be several powers of ten off, so any etching, onset or end of growth there is unsure. Near or below the simulated amounts of F*, DFT's layers rebuild the face or react, so their saturation is unsure, and a real face may go on reacting.", "rev-vdW-DF2": {"outcomes": {"50 to 375 °C": "no growth of Mo5Si3", "400 to 500 °C": "self-limited growth, off the film's composition", "525 °C": "no growth of Mo5Si3", "550 to 600 °C": "etching", "625 to 650 °C": "etching; a dose converts or removes nearly all of the main solid within reach, so the amounts may depend on that assumed depth"}, "°C": [100, 150, 200, 250, 300, 350, 400], "Mo in a cycle": [0, 0, 0, 0, 0, 0.043, 0.21], "Si in a cycle": [0, 0, 0, 0, -0.0053, 0, 0], "Mo from the precursor alone": [0, 0, 0, 0, 0, 0, 0], "at_375_°C_where_the_cycles_give_no_growth": {"left_on_each_nm2": {"Cl*": 2.8, "F*": 1.0}, "most_limiting_step": "MoF* → Mo* + F*, in the dose and purge of MoF5. Its barrier on the bare face is 1.42 eV. Made ten times faster both ways, it raises the growth a few cycles later from 0.11 to 0.71, the most of 19 tried that pile up no residue. Over the last 20 of 200 more cycles the mean growth is 0.71 with that haste, and 0.11 without. It makes a bare adatom, which real growth may not need."}}, "r²SCAN+rVV10": {"outcomes": {"50 to 175 °C": "no growth of Mo5Si3", "200 °C": "no growth of Mo5Si3, with solid MoCl2 favoured", "225 °C": "self-limited growth, off the film's composition, with solid MoCl2 favoured", "250 °C": "self-limited growth, off the film's composition", "275 °C": "unlimited growth, off the film's composition", "300 to 475 °C": "no growth of Mo5Si3", "500 to 550 °C": "etching", "575 to 650 °C": "etching; a dose converts or removes nearly all of the main solid within reach, so the amounts may depend on that assumed depth"}, "°C": [100, 150, 200, 250, 300, 350, 400], "Mo in a cycle": [0, 0, 0.13, 2.6, 0, 0, 0], "Si in a cycle": [0, 0, 0, 0, 0, 0, 0], "Mo from the precursor alone": [0, 0, 0.025, 0.64, 0, 0, 0], "at_200_°C_where_the_cycles_give_no_growth": {"left_on_each_nm2": {"Cl*": 6.6, "MoF*": 5.0, "F*": 0.48, "H*": 0.17}, "most_limiting_step": "MoF* → Mo* + F*, in the dose and purge of SiHCl3. Its barrier on the bare face is 1.46 eV. Made ten times faster both ways, it raises the growth a few cycles later from 0.13 to 1.1, the most of 8 tried that pile up no residue. Over the last 20 of 200 more cycles the mean growth is 1.1 with that haste, and 0.13 without. It makes a bare adatom, which real growth may not need."}}, "optB88-vdW": {"outcomes": {"50 to 100 °C": "no growth of Mo5Si3", "125 to 175 °C": "no growth of Mo5Si3, with solid MoCl2 favoured", "200 to 225 °C": "self-limited growth, off the film's composition, with solid MoCl2 favoured", "250 to 425 °C": "no growth of Mo5Si3", "450 to 500 °C": "self-limited growth, off the film's composition", "525 to 575 °C": "etching", "600 to 650 °C": "etching; a dose converts or removes nearly all of the main solid within reach, so the amounts may depend on that assumed depth"}, "°C": [100, 150, 200, 250, 300, 350, 400], "Mo in a cycle": [0, 0.0077, 0.33, 0, 0, 0.0083, 0.071], "Si in a cycle": [0, 0, 0, 0, 0, 0, 0], "Mo from the precursor alone": [0, 0, 0.06, 0, 0, 0, 0], "where_the_film_loses_almost_only_Si,_which_can't_last": "275 °C", "at_175_°C_where_the_cycles_give_no_growth": {"left_on_each_nm2": {"Cl*": 6.5, "MoF*": 4.8, "F*": 1.0}, "most_limiting_step": "MoF* → Mo* + F*, in the dose and purge of H2. Its barrier on the bare face is 1.41 eV. Made ten times faster both ways, it raises the growth a few cycles later from 0.062 to 0.58, the most of 12 tried that pile up no residue. Over the last 20 of 200 more cycles the mean growth is 0.58 with that haste, and 0.062 without. It makes a bare adatom, which real growth may not need."}}, "RPBE": {"outcomes": {"50 to 400 °C": "no growth of Mo5Si3", "425 to 525 °C": "etching", "550 to 650 °C": "etching; a dose converts or removes nearly all of the main solid within reach, so the amounts may depend on that assumed depth"}, "°C": [100, 150, 200, 250, 300, 350, 400], "Mo in a cycle": [0, 0, 0, 0, 0, 0, -0.082], "Si in a cycle": [-0.0067, 0, 0, 0, -0.018, 0, -0.049], "Mo from the precursor alone": [0, 0, 0, 0, 0, 0, 0], "still_changing_in_the_last_cycle": "125 and 325 °C", "where_the_film_loses_almost_only_Si,_which_can't_last": "100 and 300 °C", "at_400_°C_where_the_cycles_give_no_growth": {"left_on_each_nm2": {"F*": 3.0, "Cl*": 0.25}}}, "rev-vdW-DF2, if every adsorbate crowds every other": {"50 to 400 °C": "no growth of Mo5Si3", "425 to 625 °C": "self-limited growth, off the film's composition", "650 °C": "etching"}, "rev-vdW-DF2, if a metal atom can join or leave the film with one halogen, as at a kink": {"50 to 75 °C": "no growth of Mo5Si3", "100 to 200 °C": "unlimited growth, off the film's composition", "225 to 275 °C": "no growth of Mo5Si3", "300 to 325 °C": "etching", "350 to 650 °C": "etching; a dose converts or removes nearly all of the main solid within reach, so the amounts may depend on that assumed depth"}}, "one_simulated_cycle": {"about": "Cycle 8 of rev-vdW-DF2's simulation at 400 °C, on each nm². Only the largest amounts are given.", "doses": [{"dose": "MoF5", "gases_given_off_less_taken_up": {"MoF5(g)": -18, "MoF4(g)": 15, "MoF6(g)": 2.4}, "left_after_its_purge": {"F*": 14, "Cl*": 2.4}, "change_in_solids": {"Mo(s)": 0.21}}, {"dose": "SiHCl3", "gases_given_off_less_taken_up": {"SiHCl3(g)": -1.5, "SiF4(g)": 1.5, "H2(g)": 0.66, "HCl(g)": 0.093, "HF(g)": 0.071, "SiClF3(g)": 0.0052}, "left_after_its_purge": {"F*": 8.2, "Cl*": 6.7}, "change_in_solids": {}}, {"dose": "H2", "gases_given_off_less_taken_up": {"HF(g)": 8.0, "H2(g)": -6.2, "HCl(g)": 4.3}, "left_after_its_purge": {"Cl*": 2.4, "F*": 0.17}, "change_in_solids": {}}]}, "simulated_window_up_to_400_°C": {"rev-vdW-DF2": "none", "r²SCAN+rVV10": "none", "optB88-vdW": "none", "RPBE": "none", "agreement": "No functional has one.", "rev-vdW-DF2, if every adsorbate crowds every other": "none", "rev-vdW-DF2, if a metal atom can join or leave the film with one halogen, as at a kink": "none", "self-limited growth, without the window's other conditions": {"rev-vdW-DF2": "400 °C", "r²SCAN+rVV10": "225 to 250 °C", "optB88-vdW": "200 to 225 °C", "RPBE": "none"}}}